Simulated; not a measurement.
{"formula": "HfTi2Ta", "space_group": "P4/mmm", "property": "relaxed structure and formation energy", "method": {"name": "r²SCAN", "program": "dft", "known_error": "On alloys and other crystals with few anions or none in our tests, it missed measured formation enthalpies by 0.05 eV per atom and volumes by 1.5% on average. Its competing phases and elements may have used any of our builds. Put on one zero, their energies agreed within 0.13 meV per atom in nine of ten, but about one magnetic run in fifty ended in another state."}, "notes": ["A learned potential took the relaxation's first steps, and DFT finished it. No distortion of lower symmetry was looked for, except any that an order of spins or orbitals brings, so the crystal may be unstable against one.", "The values with spin–orbit coupling rest on a further run, with no atom moved and the spins started along c. All the others leave it out.", "The hull is built from a list of measured and predicted phases of these elements, in the same method. Most of those were relaxed by a learned potential and then loosely by DFT, which in a few left the potential's cell as it was.", "In our tests the cohesive energies of 22 transition metals missed by 0.4 eV per atom on average, and a compound carries its elements' errors in proportion.", "The states at the Fermi level are averaged over about 0.1 eV.", "The formation energy is relative to hcp Hf, ω-Ti (lower in r²SCAN than its usual form) and bcc Ta.", "Our list of phases has no other structure of this formula, so none was compared.", "r²SCAN can give a metal moments that are too large, or that the real one lacks, and can choose the wrong order."], "structure": {"cell": {"a": 3.368, "c": 6.691}, "sites": [["Hf", "1a", 0, 0, 0], ["Ti", "2h", 0.5, 0.5, 0.2746], ["Ta", "1b", 0, 0, 0.5]], "relaxed_in": "r²SCAN", "before_relaxation": {"source": "a calculated one from the Alexandria database", "space_group": "P4/mmm", "cell": {"a": 3.448, "c": 6.324}, "sites": [["Hf", "1a", 0, 0, 0], ["Ti", "2h", 0.5, 0.5, 0.2838], ["Ta", "1b", 0, 0, 0.5]]}}, "values": {"formation_energy_eV_per_atom": 0.054, "energy_above_hull_meV_per_atom": 69, "cohesive_energy_eV_per_atom": 5.87, "band_gap_eV": 0.0, "states_at_fermi_level_per_eV_per_atom": 0.91, "unenhanced_sommerfeld_coefficient_mJ_per_K2_per_mol_of_atoms": 2.14, "density_g_per_cm3": 9.96, "volume_Å3_per_atom": 18.98, "magnetic_order": "antiferromagnetic", "kind_of_order_is_decided_in_this_method": true, "net_moment_μB_per_formula_unit": 0.0, "formation_energy_with_spin_orbit_eV_per_atom": 0.049, "band_gap_with_spin_orbit_eV": 0.0, "states_at_fermi_level_with_spin_orbit_per_eV_per_atom": 0.91, "dimensions_of_bonding": 3, "is_polar": false, "nearest_neighbours_Å": {"Ti–Ta": 2.82, "Hf–Ti": 3.01}, "neighbours": {"Hf": "8 Ti at 3.01 Å, 2 Ta at 3.35 Å and 4 Hf at 3.37 Å", "Ti": "4 Ta at 2.82 Å, 4 Hf at 3.01 Å and 5 Ti (1 at 3.02 and 4 at 3.37 Å)", "Ta": "8 Ti at 2.82 Å, 2 Hf at 3.35 Å and 4 Ta at 3.37 Å"}, "lowest_mixture_of_other_formulas": [{"formula": "HfTi2", "space_group": "P6/mmm", "share_of_atoms": 0.75, "formation_energy_eV_per_atom": -0.017, "structure_is_from": "OQMD"}, {"formula": "Ta", "space_group": "P-42_1m", "share_of_atoms": 0.25, "formation_energy_eV_per_atom": -0.01, "lies_below_the_elements_reference": true, "structure_is_from": "the Materials Project"}], "energy_above_that_mixture_meV_per_atom": 69}, "run_times": {"relaxation_and_ground_state": ["The learned potential PET-MAD, first guess at the structure, which DFT may not use (4 atoms): 8 s on 4 vCPUs (AMD EPYC).", "r²SCAN single point, 22 runs: from 7 s (4 atoms, 576 k-points, light settings) to 50 s (8 atoms, 576 k-points, spin-polarised) on 4 vCPUs (Intel Xeon), summing to 7.0 min.", "r²SCAN relaxation, 3 runs (4 atoms, 486 k-points): from 18 s (9 steps) to 28 s (spin-polarised, 7 steps) on 4 vCPUs (Intel Xeon), summing to 71 s.", "r²SCAN relaxation, 2 runs: 11 s (4 atoms, 2,744 k-points, 5 steps) and 12 s (8 atoms, 256 k-points, spin-polarised, 6 steps) on 16 vCPUs.", "r²SCAN single point with band energies (8 atoms, 576 k-points, bands at 157 k-points, spin-polarised): 35 s on 16 vCPUs (Intel Xeon).", "r²SCAN single point with density of states (8 atoms, 108 k-points, 864-point k-mesh for the density of states, spin-polarised): 35 s on 4 vCPUs (Intel Xeon).", "r²SCAN+SOC single point with density of states (8 atoms, 108 k-points, 864-point k-mesh for the density of states): 36 s on 16 vCPUs (Intel Xeon).", "Together these used 61 vCPU-minutes."]}}